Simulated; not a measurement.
{"formula": "La6Mg23P", "space_group": "Fm-3m", "property": "vacancy", "of": {"defect": "La vacancy", "ends_as": "Mg on La's site, 4.4 Å from a vacancy of Mg", "charge": 0}, "method": {"name": "r²SCAN supercell, relaxed in a fixed cell", "program": "dft", "known_error": "In 25 pure metals the vacancy's energy was 0.3 eV from the measured one on average and up to 1.1 eV off; no alloy or metallic compound was checked, and of magnetic compounds only two oxides, whose O vacancies were 0.3 and 0.9 eV too high."}, "notes": ["It is in a supercell of 60 atoms that repeats every 10.3 Å.", "Its cell was run without spin, so no moment was looked for.", "In the compound the chemical potential of La is at most its element's, and wherever it is lower, the vacancy costs less by as much."], "structure": {"cell": {"a": 14.628}, "sites": [["La", "24e", 0.2979, 0, 0], ["Mg", "4a", 0, 0, 0], ["Mg", "24d", 0, 0.25, 0.25], ["Mg", "32f", 0.1221, 0.1221, 0.1221], ["Mg", "32f", 0.3272, 0.3272, 0.3272], ["P", "4b", 0.5, 0.5, 0.5]], "relaxed_in": "r²SCAN", "starting_structure": "a measured one from the Crystallography Open Database"}, "values": {"formation_energy_with_its_atom_put_in_its_element_eV": 2.43, "the_same_with_no_atom_moved_eV": 3.02, "element_as": "double hcp La (space group P6_3/mmc)", "change_of_net_moment_muB": null}, "ground_state": {"method": "r²SCAN", "program": "dft", "energy_above_hull_meV_per_atom": 0, "magnetic_order": "none"}, "notes_on_the_results": {"notes": ["Relaxing moves the nearest atom, P, by 0.07 Å inwards. One Mg atom moves into the empty site and leaves its own, so the defect is an antisite, 4.4 Å from a vacancy of Mg. The distances that shorten by 0.4 Å or more, to under 3.6 Å, are 1 Mg–P from 7.31 to 2.66 Å and 4 Mg–Mg from 5.97 to 3.55 Å.", "A learned potential (PET-OMat) gave DFT its first guess, and found no other low minimum by pushing the atoms around this vacancy. The potential also relaxed nearby atoms of other elements into the empty site. Only its lowest result was a further starting structure for DFT, with one Mg moved in from 4.4 Å away, though the nearest Mg lies at 3.6 Å. That led to the lowest form. A form with the site still empty could persist behind a barrier, which wasn't calculated. Such a search can miss a still lower form. Also relaxed: the same site from its first guess, 0.52 eV higher (its largest move is P's 0.13 Å)."]}, "run_times": {"this_property": ["The learned potential PET-OMat, relaxations of a supercell with a vacancy (59 atoms, 1 defect position): 26 s on 16 vCPUs (Intel Xeon).", "r²SCAN relaxation in a fixed cell (59 atoms, 18 k-points, 4 steps): 61 s on 16 vCPUs (Intel Xeon).", "r²SCAN single point, 3 runs: from 36 s (30 atoms, 192 k-points) to 2.4 min (59 atoms, 96 k-points) on 16 vCPUs (Intel Xeon), summing to 3.8 min.", "r²SCAN single point (30 atoms, 36 k-points): 48 s on 4 vCPUs (Intel Xeon).", "r²SCAN relaxation in a fixed cell, 2 runs (18 k-points): 4.0 min (59 atoms, 5 steps) and 4.3 min (60 atoms, 4 steps) on 4 vCPUs (Intel Xeon).", "r²SCAN single point (59 atoms, 96 k-points): 5.0 min on 16 vCPUs (Intel Xeon).", "Together these used 3.3 vCPU-hours.", "Its runs, timed or not, include those on the perfect crystal, but not any shared ones behind its element's energy.", "Besides those, the learned potential PET-OMat, relaxations with an atom of another element moved into the empty site: 7 min on 16 vCPUs (AMD EPYC), for 64 vacancies at once."]}}